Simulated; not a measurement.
{"formula": "KBaNpS4", "space_group": "I4mm", "property": "Bader charges", "method": {"name": "r²SCAN+rVV10, with Bader's analysis of the density", "program": "our DFT code", "known_error": "In our tests on over 100 crystals, our DFT code's and VASP's mean charges of an element differed by 0.01 e in the median, and by about 0.3 e at most, in perchlorates, where our DFT code's match a calculation with all the electrons."}, "notes": ["Sites are numbered by element in the order of the structure's list, and are given only where an element's atoms differ by 0.05 e or more.", "A Bader charge is not an oxidation state: in a salt it's usually smaller, and in an alloy it also counts how the atoms share the space.", "Our own script averages the atoms' charges, and gives any maximum of the density on a bond between two like atoms of a non-metal or metalloid to those atoms.", "The values leave out spin–orbit coupling.", "The remaining notes are on the crystal's structure and ground state.", "A partly filled 5f shell has several states in r²SCAN, and a calculation can end in one that is up to 0.1 eV per atom above the lowest, with another gap and another ranking of the magnetic orders.", "The ground state's moments on neptunium are the spins alone, without the orbital moments that spin–orbit coupling brings. The real moments on neptunium, and their order, may be quite different, or they may vanish.", "r²SCAN puts the filled 5f levels of neptunium too high and the empty ones too low, so the real gap may be much wider than r²SCAN's.", "The ground state's two gaps alone don't show whether spin–orbit coupling has inverted the bands.", "With spin–orbit coupling a gap in r²SCAN+rVV10 is usually too narrow, unless the bands are inverted, so it needn't be nearer the real one than the gap without.", "r²SCAN+rVV10 can choose the wrong magnetic order, or give one to a crystal that really has none."], "caution": "The crystal's structure or ground state is in some doubt; see the notes after the results.", "values": {"mean_charges_e": {"K": 0.85, "Ba": 1.54, "Np": 2.01, "S": -1.1}, "charges_of_unlike_sites_e": {"S1": -1.05, "S2": -1.09, "S3": -1.13}, "mean_basin_volumes_Å3": {"K": 22.6, "Ba": 29.5, "Np": 17.4, "S": 34.6}}, "structure": {"cell": {"a": 5.185, "c": 15.522}, "sites": [["K", "2a", 0, 0, 0], ["Ba", "2a", 0, 0, 0.276], ["Np", "2a", 0, 0, 0.6364], ["S", "2a", 0, 0, 0.476], ["S", "2a", 0, 0, 0.8], ["S", "4b", 0, 0.5, 0.1435]], "relaxed_in": "r²SCAN+rVV10", "starting_structure": "a calculated one from the Alexandria database"}, "ground_state": {"method": "r²SCAN+rVV10", "program": "our DFT code", "energy_above_hull_meV_per_atom": 112, "magnetic_order": "antiferromagnetic", "kind_of_order_is_decided_in_this_method": false}, "notes_on_the_results": {"notes": ["The remaining notes are on the crystal's structure and ground state.", "The magnetic order is undecided, since the states that were compared may fill their orbitals differently.", "In its magnetic order, a distortion strains the crystal by up to 0.5% and shifts atoms by up to 0.02 Å, which is averaged out in the structure that is given."]}, "run_times": {"this_property": ["Our DFT code, r²SCAN+rVV10 single point with Bader charges (14 atoms, 108 k-points, spin-polarised): 1.8 min on 16 vCPUs (Intel Xeon)."]}}